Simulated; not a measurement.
{"formula": "Y2Pd4Zn3", "space_group": "Cmce", "property": "optical response and colour of a metal", "method": {"name": "r²SCAN", "program": "dft", "known_error": "In our tests on 21 metals, its reflectance near 633 nm missed the measured one by 4 percentage points in the median, but by 19 to 28 in copper, TiN and AuAl₂, and in an earlier test by 38 in VN."}, "notes": ["The spectrum is that of independent particles, without local fields or spin–orbit coupling. The free electrons' damping isn't calculated, but taken as 0.1 eV. The transitions between bands are smeared by 0.1 eV, and their lifetimes, which would smooth peaks and dips, are left out.", "A reflectance is a flat surface's at normal incidence, and the colour is that of its mirror reflection in daylight. They and ε are means over polarisations. The film is free-standing and has that mean ε, and the sunlight is AM1.5G. The sphere is far smaller than the wavelength, and a value for a range is a mean over photon energy.", "The lowest plasmon is taken as the first energy at which ε₁ rises through zero with an ε₂ under 2, or under 5 if that zero is sharp. The strongest peak of energy loss can lie far higher. Over 8 eV ε₁ often grazes zero, so the plasmon can be many eV wide, and another zero could have counted. Its energy hasn't been tested against measurement."], "values": {"unscreened_plasma_energy_of_free_electrons_eV": 2.76, "least_unscreened_plasma_energy_over_polarisations_eV": 2.19, "polarisation_of_plasmon_and_onset": "along b", "lowest_plasmon_eV": 11.72, "interband_onset_eV": null, "reflectance_percent": {"450 nm": 48, "550 nm": 55, "633 nm": 59, "650 nm": 60}, "permittivity_at_633_nm": {"ε1": -5.5, "ε2": 16}, "interband_ε2": {"0.5 eV": 98, "0.75 eV": 72, "1 eV": 42, "1.25 eV": 30, "1.5 eV": 22, "2 eV": 16, "3 eV": 12, "5 eV": 6.3}, "plasmonic_quality_−ε1/ε2_at_633_nm": 0.34, "colour_CIELAB": {"L*": 79, "a*": 2, "b*": 6, "C*": 6}, "sunlight_absorbed_by_an_opaque_piece_percent": 38, "daylight_through_a_10_nm_film_percent": 29, "width_of_hyperbolic_range_eV": 0.0, "absorption_of_a_small_sphere_in_water_um2_per_um3": {"400 to 700 nm": 19, "700 to 1350 nm": 5.2}, "mean_interband_ε2_from_800_to_2500_nm": 50}, "structure": {"cell": {"a": 5.547, "b": 15.077, "c": 7.55}, "sites": [["Y", "8f", 0, 0.1133, 0.4187], ["Pd", "8e", 0.25, 0.4418, 0.25], ["Pd", "8f", 0, 0.178, 0.0232], ["Zn", "4a", 0, 0, 0], ["Zn", "8e", 0.25, 0.2727, 0.25]], "relaxed_in": "r²SCAN", "starting_structure": "a calculated one from the Open Quantum Materials Database"}, "ground_state": {"method": "r²SCAN", "program": "dft", "energy_above_hull_meV_per_atom": 10, "magnetic_order": "none"}, "notes_on_the_results": {"notes": ["The free electrons' plasma energy is 2.76 eV (2.2 along a, 3.1 along b and 2.9 along c). The plasmon is given for light polarised along b, where the crystal conducts best. That polarisation's ε₁ first rises through zero at 9.46 eV, but with an ε₂ of 2.2 that is too damped to count as a plasmon. With such a loss a zero counts only if its width is under a fifth of its energy, and this one's width is 4.81 eV. The lowest zero that is sharp, or has little loss, is the plasmon at 11.72 eV.", "For light polarised along b, the ε₂ of the transitions between bands is already over 1 at 0.3 eV, the lowest energy that is looked at, so no onset is given. A clear window, in which it stays under 1 just above the plasmon, is looked for only where the plasmon lies under 5 eV.", "At 633 nm, depending on the polarisation, it reflects 53% along a, 61% along b and 63% along c, a contrast of 10 points.", "The absorption of a small sphere of it in water has no strong, clear peak between 0.5 and 5 eV, but rises to 80 μm² per μm³ by 5 eV. The sphere's plasmon needs ε₁ near −3.5 and a small ε₂.", "From 0.3 eV, the lowest energy that is looked at, to 0.73 eV, ε₁ is negative for one polarisation and positive for another, and that is the widest of several such stretches. But to count as hyperbolic it has to be larger in size than ε₂ in both, and no such range is 0.05 eV wide. Within that stretch it comes nearest at 0.56 eV, where ε is 8.4 + 79i along a, −32 + 108i along b and −16 + 99i along c."]}, "run_times": {"this_property": ["r²SCAN single point with independent-particle optics (18 atoms, 192 k-points, 96-point k-mesh for the optics, 285 bands, k·p interpolation between the k-points): 71 s on 16 vCPUs (Intel Xeon)."]}}